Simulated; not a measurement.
{"formula": "CoAlPaO6", "space_group": "P312", "property": "orbital make-up of the electronic states", "method": {"name": "r²SCAN+U (U = 2.3 eV on Co), with Löwdin's projections of the states", "program": "our DFT code", "known_error": "In our tests on eleven compounds of Cr to Ni, VASP's U, which acts on other orbitals than our DFT code's, gave the d states 1 to 9 points more of the valence edge, in one made the lowest empty state another band's, and moved the d states' centre up by up to 0.4 eV and the anion's p down by up to 0.6 in the five where those were compared, while another choice of orbitals often changes a share by 10 to 60% of itself."}, "notes": ["Our DFT code projects the states on free atoms' orbitals, made orthogonal by Löwdin's method, and our own script averages over energy, so counts and shares are approximate.", "A shell's centre is the mean energy of the middle 80% of its filled states, over all its element's atoms, and its marks are the means around their 10% and 90% points. Its count includes its share of the bonds, so a formally empty shell has one too.", "What a shell has below the lowest energy that is counted, as in the 2s bands of N, O and F, is left out, so its count can be short.", "Energies are from the valence-band top, and states are counted down to −12 eV. A shell may have gaps between its marks, so its centre is a mean and needn't be a level. Weight in a distant band can pull a mark far out, and the centre too.", "The U lowers the filled states of the shell that it acts on and raises the empty ones, so these figures depend on its size.", "In reality the 5f states of Pa are much changed by spin–orbit coupling and by correlation, which are left out, so their figures are only a rough guide.", "The shares of the highest filled and the lowest empty state are means over any states that are degenerate with them. Those within 0.3 eV can differ, since a flatter band nearby can outweigh that state.", "The rest of the states lies in shells that aren't named, such as most elements' outer s, or in no orbital, as between the atoms. Most metals' empty p shells aren't projected on, so their neighbours' counts and shares take in part of that weight.", "The d shell of Pa is wide enough to take in part of the neighbours' states, so its weight in the filled states can be too high.", "The remaining notes are on the crystal's structure and ground state.", "Few compounds of Pa have been made, so a missing competing phase is likelier than usual.", "In our tests on oxides, the gap in r²SCAN with a U missed measured ones by 0.5 eV on average, and was about as often too wide as too narrow.", "r²SCAN+U can choose the wrong magnetic order, or give one to a crystal that really has none."], "caution": "The crystal's structure or ground state is in some doubt; see the notes after the results.", "structure": {"cell": {"a": 4.873, "c": 4.733}, "sites": [["Co", "1a", 0, 0, 0], ["Al", "1c", "1/3", "2/3", 0], ["Pa", "1f", "2/3", "1/3", 0.5], ["O", "6l", 0.0228, 0.3305, 0.7815]], "relaxed_in": "r²SCAN+U (U = 2.3 eV on Co)", "starting_structure": "a calculated one from the Alexandria database"}, "values": {"filled_shells": {"Co 3d": {"electrons_per_atom": 6.9, "centre_eV": -3.55, "lower_mark_eV": -5.7, "upper_mark_eV": -0.8}, "Al 3p": {"electrons_per_atom": 0.6, "centre_eV": -3.85, "lower_mark_eV": -5.4, "upper_mark_eV": -1.5}, "Pa 6d": {"electrons_per_atom": 1.5, "centre_eV": -3.52, "lower_mark_eV": -5.6, "upper_mark_eV": -1.2}, "Pa 5f": {"electrons_per_atom": 1.4, "centre_eV": -1.98, "lower_mark_eV": -4.3, "upper_mark_eV": -0.6}, "O 2p": {"electrons_per_atom": 4.8, "centre_eV": -2.54, "lower_mark_eV": -5.1, "upper_mark_eV": -0.6}}, "shares_within_0.3_eV_of_the_valence_band_top_percent": {"O 2p": 81, "Co 3d": 13, "Pa 5f": 2, "Pa 6d": 1, "the rest": 3}, "shares_within_0.3_eV_of_the_conduction_band_bottom_percent": {"Co 3d": 71, "O 2p": 18, "Pa 5f": 7, "Pa 6d": 2, "the rest": 2}, "shares_of_the_highest_filled_state_percent": {"O 2p": 77, "Co 3d": 18, "Pa 6d": 2, "Pa 5f": 2, "the rest": 1}, "shares_of_the_lowest_empty_state_percent": {"Co 3d": 79, "O 2p": 12, "Pa 5f": 6, "Pa 6d": 2, "the rest": 1}}, "ground_state": {"method": "r²SCAN+U", "program": "our DFT code", "energy_above_hull_meV_per_atom": 61, "magnetic_order": "antiferromagnetic"}, "notes_on_the_results": {"notes": ["The remaining notes are on the crystal's structure and ground state.", "The electrons with a U may settle in several states, and this is the lowest that a search found in this cell."]}, "run_times": {"this_property": ["Our DFT code, r²SCAN+U single point with density of states (18 atoms, 96 k-points, 1,053-point k-mesh for the density of states, spin-polarised): 2.0 min on 16 vCPUs (Intel Xeon)."]}}